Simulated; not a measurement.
{"formula": "Co2VAl", "space_group": "Fm-3m", "property": "relaxed structure and formation energy", "method": {"name": "r²SCAN", "program": "dft", "known_error": "On magnetic metals in our tests, it missed measured formation enthalpies by 0.08 eV per atom and volumes by 2% on average."}, "notes": ["A learned potential took the relaxation's first steps, and DFT finished it. No distortion of lower symmetry was looked for, except any that an order of spins or orbitals brings, so the crystal may be unstable against one.", "The hull is built from a list of measured and predicted phases of these elements, in the same method. Most of those were relaxed by a learned potential and then loosely by DFT, which in a few left the potential's cell as it was.", "In our tests the cohesive energies of 22 transition metals missed by 0.4 eV per atom on average, and a compound carries its elements' errors in proportion.", "The states at the Fermi level are averaged over about 0.1 eV.", "Our list of phases has no other structure of this formula, so none was compared.", "r²SCAN puts the magnetic metals Cr, Fe and Co too low in energy beside many of their compounds, so one that has been made can seem unstable, most of all where that element is among its competing phases. In our tests, the formation energies of CoSb, Co₂P, Zr₂Co, HfCo₂, FeGe, FeSi and Cr₃Si lay about 0.1 to 0.2 eV per atom above measured ones, but those of Pt's alloys with Cr or Fe (CrPt₃, FePt, FePt₃ and Fe₃Pt) lay about as far below.", "r²SCAN can give a metal moments that are too large, or that the real one lacks, and can choose the wrong order."], "structure": {"cell": {"a": 5.72}, "sites": [["Co", "8c", 0.25, 0.25, 0.25], ["V", "4a", 0, 0, 0], ["Al", "4b", 0.5, 0.5, 0.5]], "relaxed_in": "r²SCAN", "before_relaxation": {"source": "a calculated one from the Materials Project", "space_group": "Fm-3m", "cell": {"a": 5.72}, "sites": [["Co", "8c", 0.25, 0.25, 0.25], ["V", "4a", 0, 0, 0], ["Al", "4b", 0.5, 0.5, 0.5]]}}, "values": {"formation_energy_eV_per_atom": -0.439, "energy_above_hull_meV_per_atom": 0, "cohesive_energy_eV_per_atom": 4.87, "band_gap_eV": 0.0, "states_at_fermi_level_per_eV_per_atom": 0.28, "unenhanced_sommerfeld_coefficient_mJ_per_K2_per_mol_of_atoms": 0.66, "density_g_per_cm3": 6.95, "volume_Å3_per_atom": 11.69, "magnetic_order": "ferromagnetic", "kind_of_order_is_decided_in_this_method": true, "net_moment_μB_per_formula_unit": 2.0, "dimensions_of_bonding": 3, "is_polar": false, "nearest_neighbours_Å": {"Co–Al": 2.48, "Co–V": 2.48}, "neighbours": {"Co": "4 V at 2.48 Å, 4 Al at 2.48 Å and 6 Co at 2.86 Å", "V": "8 Co at 2.48 Å and 6 Al at 2.86 Å", "Al": "8 Co at 2.48 Å and 6 V at 2.86 Å"}, "lowest_mixture_of_other_formulas": [{"formula": "VCo6Al5", "space_group": "Cmmm", "share_of_atoms": 0.6, "formation_energy_eV_per_atom": -0.492, "structure_is_from": "Alexandria"}, {"formula": "VCo", "space_group": "Pm-3m", "share_of_atoms": 0.4, "formation_energy_eV_per_atom": -0.155, "structure_is_from": "the Materials Project"}], "energy_above_that_mixture_meV_per_atom": -81}, "measured": ["The measured magnetic order is ferromagnetic, at 80 K, from magnetisation curves, on an annealed ingot (Gui et al., Advanced Science, 2023).", "The measured net moment is 1.95 μB per formula unit (quoted by Kandpal et al., arXiv:cond-mat/0611179, 2006).", "The measured Curie temperature is 337 K, in a sample with structural defects, from magnetisation against temperature, on an annealed ingot (Gui et al., Advanced Science, 2023).", "A real order can be non-collinear, or repeat over a longer distance than any of the few arrangements that are calculated.", "A measured moment includes the orbital part, which a calculation without spin–orbit coupling leaves out.", "Measured: saturation moment per atom 0.412 μB (L2_1/B2, partial B2 disorder)."], "notes_on_the_results": {"notes": ["The formation energy is relative to ferromagnetic fcc Co (lower in r²SCAN than its usual form), bcc V and fcc Al.", "The relaxed crystal is itself among the listed phases, one from the Materials Project, and the Materials Project or the COD lists a sample in its space group.", "Its electrons could fill whole bands, but these overlap the next by at least 0.91 eV."]}, "run_times": {"relaxation_and_ground_state": ["r²SCAN single point, 11 runs: from 1 s (4 atoms, 1,024 k-points, light settings) to 43 s (8 atoms, 864 k-points, spin-polarised) on 4 vCPUs, summing to 2.4 min.", "r²SCAN single point (16 atoms, 432 k-points, spin-polarised): 37 s on 16 vCPUs (AMD EPYC).", "r²SCAN relaxation (4 atoms, 9×9×9 k-mesh, spin-polarised, 4 steps): 32 s on 4 vCPUs (Intel Xeon).", "r²SCAN relaxation, 4 runs (spin-polarised): from 12 s (4 atoms, 17×17×17 k-mesh, 3 steps) to 32 s (8 atoms, 392 k-points, 5 steps) on 16 vCPUs, summing to 83 s.", "r²SCAN single point with band energies, 2 runs (4 atoms, 17×17×17 k-mesh, spin-polarised): 12 s (bands at 5 k-points) and 14 s (bands at 145 k-points) on 4 vCPUs (AMD EPYC).", "Together these used 46 vCPU-minutes."]}}